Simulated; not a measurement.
{"formula": "Cu3Ag", "space_group": "C2/m", "property": "optical response and colour of a metal", "method": {"name": "r²SCAN", "program": "dft", "known_error": "In our tests on 21 metals, its reflectance near 633 nm missed the measured one by 4 percentage points in the median, but by 19 to 28 in copper, TiN and AuAl₂, and in an earlier test by 38 in VN."}, "notes": ["The spectrum is that of independent particles, without local fields or spin–orbit coupling. The free electrons' damping isn't calculated, but taken as 0.1 eV. The transitions between bands are smeared by 0.1 eV, and their lifetimes, which would smooth peaks and dips, are left out.", "A reflectance is a flat surface's at normal incidence, and the colour is that of its mirror reflection in daylight. They and ε are means over polarisations. The film is free-standing and has that mean ε, and the sunlight is AM1.5G. The sphere is far smaller than the wavelength, and a value for a range is a mean over photon energy.", "r²SCAN puts the filled d bands of Cu and Ag too high, so any transitions from them begin too low, in a true metal by some tenths of an eV.", "The lowest plasmon is taken as the first energy at which ε₁ rises through zero with an ε₂ under 2, or under 5 if that zero is sharp."], "caution": "The crystal's structure or ground state is in some doubt; see the notes after the results.", "structure": {"cell": {"a": 17.321, "b": 2.679, "c": 4.473, "beta": 89.18}, "sites": [["Cu", "4i", 0.0786, 0, 0.2416], ["Cu", "4i", 0.192, 0, 0.5829], ["Cu", "4i", 0.3075, 0, 0.9199], ["Ag", "4i", 0.4419, 0, 0.2569]], "relaxed_in": "r²SCAN", "starting_structure": "a calculated one from the Open Quantum Materials Database"}, "values": {"unscreened_plasma_energy_of_free_electrons_eV": 7.98, "least_unscreened_plasma_energy_over_polarisations_eV": 7.66, "polarisation_of_plasmon_and_onset": "none, as they are those of the mean ε", "lowest_plasmon_eV": null, "interband_onset_eV": null, "reflectance_percent": {"450 nm": 57, "550 nm": 67, "633 nm": 76, "650 nm": 78}, "permittivity_at_633_nm": {"ε1": -11, "ε2": 6.8}, "interband_ε2": {"0.5 eV": 78, "0.75 eV": 25, "1 eV": 9.0, "1.25 eV": 3.9, "1.5 eV": 2.2, "2 eV": 6.3, "3 eV": 6.3, "5 eV": 5.2}, "plasmonic_quality_−ε1/ε2_at_633_nm": 1.7, "colour_CIELAB": {"L*": 86, "a*": 2, "b*": 10, "C*": 10}, "sunlight_absorbed_by_an_opaque_piece_percent": 19, "daylight_through_a_10_nm_film_percent": 43, "width_of_hyperbolic_range_eV": 0.0, "absorption_of_a_small_sphere_in_water_um2_per_um3": {"400 to 700 nm": 30, "700 to 1350 nm": 1.1}, "mean_interband_ε2_from_800_to_2500_nm": 19}, "ground_state": {"method": "r²SCAN", "program": "dft", "energy_above_hull_meV_per_atom": 90, "magnetic_order": "none"}, "notes_on_the_results": {"notes": ["The free electrons' plasma energy is 7.98 eV (8.2 along b, 8.0 nearly perpendicular to the ab plane and 7.7 at 10° from a). The mean ε₁ first rises through zero at 8.38 eV, but with an ε₂ of 2.2 that is too damped to count as a plasmon. With such a loss a zero counts only if its width is under a fifth of its energy, and this one's width is 6.81 eV. The mean ε has no plasmon up to 21 eV.", "Up to 8 eV, the mean ε₂ of the transitions between bands has a local peak of 6.9 at 2.2 eV. It is already over 1 at 0.3 eV, the lowest energy that is looked at, so no onset is given.", "At 633 nm, depending on the polarisation, the reflectance runs from 74 to 77%, a contrast of 2 points by the unrounded values.", "The absorption of a small sphere of it in water has no strong, clear peak between 0.5 and 5 eV, but rises to 95 μm² per μm³ by 5 eV. The sphere's plasmon needs ε₁ near −3.5 and a small ε₂.", "The remaining notes are on the crystal's structure and ground state.", "Another structure of this formula, one from OQMD in space group P4/nmm, lies 32 meV per atom below the crystal."]}, "run_times": {"this_property": ["r²SCAN single point with independent-particle optics (8 atoms, 640 k-points, 320-point k-mesh for the optics, 112 bands, k·p interpolation between the k-points): 2.6 min on 4 vCPUs (AMD EPYC)."]}}